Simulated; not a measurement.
{"formula": "Sc2Ni", "space_group": "Fd-3m", "property": "optical response and colour of a metal", "method": {"name": "r²SCAN", "program": "dft", "known_error": "In our tests on 21 metals, its reflectance near 633 nm missed the measured one by 4 percentage points in the median, but by 19 to 28 in copper, TiN and AuAl₂, and in an earlier test by 38 in VN."}, "notes": ["The spectrum is that of independent particles, without local fields or spin–orbit coupling. The free electrons' damping isn't calculated, but taken as 0.1 eV. The transitions between bands are smeared by 0.1 eV, and their lifetimes, which would smooth peaks and dips, are left out.", "A reflectance is a flat surface's at normal incidence, and the colour is that of its mirror reflection in daylight. They and ε are means over polarisations. The film is free-standing and has that mean ε, and the sunlight is AM1.5G. The sphere is far smaller than the wavelength, and a value for a range is a mean over photon energy. The dip is the lowest clear local minimum from 390 to 750 nm, and its place is only rough.", "The lowest plasmon is taken as the first energy at which ε₁ rises through zero with an ε₂ under 2, or under 5 if that zero is sharp. The strongest peak of energy loss can lie far higher. Over 8 eV ε₁ often grazes zero, so the plasmon can be many eV wide, and another zero could have counted. Its energy hasn't been tested against measurement.", "The remaining notes are on the crystal's structure and ground state.", "A real form can lie above another if it is made at high pressure or temperature. DFT can also misrank two forms, as r²SCAN puts rutile above anatase, and hcp Co above bcc."], "caution": "The crystal's structure or ground state is in some doubt; see the notes after the results.", "values": {"unscreened_plasma_energy_of_free_electrons_eV": 1.3, "lowest_plasmon_eV": 13.1, "interband_onset_eV": null, "reflectance_percent": {"450 nm": 54, "550 nm": 53, "633 nm": 50, "650 nm": 50}, "permittivity_at_633_nm": {"ε1": 5.6, "ε2": 20}, "dip_in_reflectance": {"wavelength_nm": 650, "reflectance_percent": 50}, "interband_ε2": {"0.5 eV": 58, "0.75 eV": 47, "1 eV": 37, "1.25 eV": 24, "1.5 eV": 22, "2 eV": 20, "3 eV": 14, "5 eV": 7.1}, "colour_CIELAB": {"L*": 78, "a*": -2, "b*": -3, "C*": 4}, "sunlight_absorbed_by_an_opaque_piece_percent": 45, "daylight_through_a_10_nm_film_percent": 20, "absorption_of_a_small_sphere_in_water_um2_per_um3": {"400 to 700 nm": 14, "700 to 1350 nm": 5.4}, "mean_interband_ε2_from_800_to_2500_nm": 36}, "structure": {"origin_choice": 2, "cell": {"a": 12.063}, "sites": [["Sc", "16c", 0, 0, 0], ["Sc", "48f", 0.4389, 0.125, 0.125], ["Ni", "32e", 0.2097, 0.2097, 0.2097]], "relaxed_in": "r²SCAN", "starting_structure": "a calculated one from the Materials Project"}, "ground_state": {"method": "r²SCAN", "program": "dft", "energy_above_hull_meV_per_atom": 16, "magnetic_order": "none"}, "notes_on_the_results": {"notes": ["The mean ε₁ first rises through zero at 1.11 eV, but with an ε₂ of 30 that is too damped to count as a plasmon. The lowest zero that is sharp, or has little loss, is the plasmon at 13.10 eV.", "The mean ε₂ of the transitions between bands is already over 1 at 0.3 eV, the lowest energy that is looked at, so no onset is given. A clear window, in which it stays under 1 just above the plasmon, is looked for only where the plasmon lies under 5 eV.", "The absorption of a small sphere of it in water has no strong, clear peak between 0.5 and 5 eV, but rises to 75 μm² per μm³ by 5 eV. The sphere's plasmon needs ε₁ near −3.5 and a small ε₂.", "The remaining notes are on the crystal's structure and ground state.", "The crystal lies 16 meV per atom above another structure of this formula, one built by analogy with a form of Sc₂Pt, in space group Pnma."]}, "run_times": {"this_property": ["r²SCAN single point with independent-particle optics (24 atoms, 5×5×5 k-mesh, 248 empty bands): 12 min on 16 vCPUs (AMD EPYC)."]}}